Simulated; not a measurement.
{"step": "CO2* → CO* + O*", "face": "IrAl(110)", "about": "Part of a network of reactions for the thermal atomic layer deposition of IrAl on itself. The slab was cut from the crystal at rev-vdW-DF2's lattice (a = 3.006 Å), and is 6.5 Å thick, with its lowest 50% of atoms held and Al and Ir outermost. In rev-vdW-DF2 it had the lowest surface energy, by only 1 to 3%, of 8 endings of 5 low-index faces that aren't polar, each in its smallest cell, at chemical potentials midway between those of the film's equilibria with its two neighbouring solids. In rev-vdW-DF2's tests of this slab with Cl, CO and an adatom, a finer k-mesh than the energies' moved an energy of adsorption by up to 0.04 eV (2.2%), a wider cell (where the site was the same) by 0.02 eV (1.0%), and more held layers by 0.08 eV (4.1%), where the percentages are of those energies' mean size.", "method": "Plane-wave PAW DFT in our DFT code. rev-vdW-DF2 made the structures and vibrations, from starts that learned potentials proposed, and r²SCAN+rVV10, optB88-vdW and RPBE are single points on those structures. optB88-vdW is close kin to rev-vdW-DF2, so their agreement shows little, and RPBE has no dispersion, so it binds large fragments too weakly. A star marks what is adsorbed. Each fragment is alone in its cell on a clean face, where a film that grows is crowded and rough. Energies are electronic, with no zero-point energy unless they say so. The slab is Al32Ir32, with its lowest 32 atoms held, in a cell of 1.02 nm² by 22.5 Å, with a dipole correction. Its k-mesh is 2×2 shifted for structures and 3×3 for energies, which are extrapolated from a Gaussian smearing of 0.2 eV. Each energy had a search for lower electronic states. rev-vdW-DF2's also tested for a magnet, and the other methods have spin only where it found one. Wavenumbers are with the slab held still, so by the reduced mass the stretch of a bond to one of its atoms is too low, by up to about half where that atom is much the lighter. Reactants and products are each at their lowest found, and apart, from runs that aren't among those timed here. Free molecules and solids were relaxed in rev-vdW-DF2 too, in cells and meshes of their own, and each method has one cutoff for them and the slab. Atoms count as bonded within 1.22 times the sum of their covalent radii plus 0.1 Å, and hollows of different stacking aren't told apart.", "search": "The learned potential PET-MAD began 18 scans and 40 guesses with the bonds half made, and refined the lowest, which it also tried at 24 other places. Another learned potential climbed from 32 copies of the lowest tops. DFT tried 1 of the lowest paths, and a lower one may exist. Moves between sites and conformers are taken to be faster than the step. One calculator jumped between all these structures, which is the likely cause of any warning on its trajectory's energy.", "known_errors": ["Against 15 barriers of small molecules on Ru, Rh, Ir and NiAl, derived from measurements (three are those of functionals that match molecular beams, one of them RPBE), the mean absolute error was 0.41 eV (46% of the mean size) in rev-vdW-DF2, 0.50 (55%) in r²SCAN+rVV10, 0.35 (39%) in optB88-vdW and 0.16 (18%) in RPBE. On average rev-vdW-DF2 put the 7 from the gas 0.56 eV (77%) too low, the 5 splittings on the surface 0.29 eV (31%) too low and the 3 recombinations 0.28 eV (22%) too high. In rev-vdW-DF2, 29 differences between them of over 0.2 eV (0.87 on average) were 58% off, and 86% had the right sign. So rev-vdW-DF2 missed our pass mark (0.2 eV and 25%, with differences under 50% off and 85% right in sign). RPBE met it. Trends between faces are barely tested. No measured case had a halogen, a precursor or a large ligand, or was on Mo or a silicide.", "A random 162 steps were searched again on PET-MAD alone, about three times as hard and from another seed. In rev-vdW-DF2 its top was over 0.1 eV lower (about 14% of a typical barrier) in 24, and that much higher in 11. Only 10 of the lower ones were converged saddles that lead to the products, and those were at most 0.5 eV lower.", "As a test of the program alone, VASP made r²SCAN+rVV10 single points on the same structures for 1099 steps of smaller fragments without spin. Its barriers differed from our DFT code's by a mean 0.004 eV (0.6% of their mean size), and by at most 0.03."], "outcome": "The top is a saddle that was converged on DFT's forces, with a negative curvature along its mode. DFT relaxations from its two sides gave the structures before and after it. Those could stop at 0.05 eV/Å, so either may be a shelf and no true minimum.", "top_above_the_reactants_eV": {"rev-vdW-DF2": 0.22, "r²SCAN+rVV10": 0.28, "optB88-vdW": 0.24, "RPBE": 0.17, "range": "0.11 eV, 48% of their mean size (0.06 eV without RPBE)"}, "top_above_the_free_molecule_eV": {"rev-vdW-DF2": -0.28, "r²SCAN+rVV10": -0.4, "optB88-vdW": -0.31, "RPBE": 0.5, "range": "0.90 eV, 242% of their mean size (0.12 eV without RPBE)", "signs": "differ, but only by RPBE's"}, "reaction_energy_eV": {"rev-vdW-DF2": -1.29, "r²SCAN+rVV10": -1.36, "optB88-vdW": -1.33, "RPBE": -1.4, "range": "0.11 eV, 8% of their mean size (0.07 eV without RPBE)", "signs": "agree"}, "rates": {"about": "By transition-state theory, at kT/h over the highest in free energy of the top and the two sides, with no tunnelling, diffusion or count of equivalent paths. Where two fragments meet, a constant is per site, and is to be multiplied by both coverages. The adsorbate's atoms vibrate harmonically on a rigid slab, with imaginary modes and those under 50 cm⁻¹ raised to that, which understates the entropy of what is loosely bound.", "°C": [200, 300, 400], "forward": {"rev-vdW-DF2_zero_point_change_to_the_top_eV": -0.05, "rev-vdW-DF2_prefactor_over_the_top_at_300_°C_per_s": "2.7e+13", "log10_rate_constant_per_s": {"rev-vdW-DF2": [11.5, 11.9, 12.2], "r²SCAN+rVV10": [10.9, 11.4, 11.8], "optB88-vdW": [11.4, 11.8, 12.1], "RPBE": [12.1, 12.4, 12.6], "range": [1.2, 1.0, 0.8], "range_without_RPBE": [0.6, 0.5, 0.4]}}, "backward": {"rev-vdW-DF2_zero_point_change_to_the_top_eV": -0.02, "rev-vdW-DF2_prefactor_over_the_top_at_300_°C_per_s": "2.8e+12", "log10_rate_constant_per_s": {"rev-vdW-DF2": [-3.4, -0.6, 1.3], "r²SCAN+rVV10": [-4.8, -1.8, 0.4], "optB88-vdW": [-4.0, -1.1, 0.9], "RPBE": [-4.1, -1.2, 0.9], "range": [1.4, 1.2, 0.9], "range_without_RPBE": [1.4, 1.2, 0.9]}}, "from_the_gas": {"about": "Of an ideal gas that is trapped at every collision, and then either leaves or takes this step, on 15 sites a nm².", "collisions_per_site_and_s_at_10_Pa": [12000.0, 11000.0, 10000.0], "log10_chance_per_collision": {"rev-vdW-DF2": [-0.4, -0.7, -1.0], "r²SCAN+rVV10": [0.0, -0.2, -0.4], "optB88-vdW": [-0.2, -0.5, -0.8], "RPBE": [-8.5, -7.5, -6.8], "range": [8.5, 7.3, 6.4], "range_without_RPBE": [0.4, 0.5, 0.6]}}}, "in_rev-vdW-DF2": {"apart": {"CO2*": "O to 1 Al (×2); C to 2 Al and 1 Ir", "CO*": "C to 1 Ir", "O*": "O to 2 Al and 1 Ir"}, "along_the_path": {"before": {"eV_against_the_top_on_the_structures_mesh": -0.12, "parting_O1–C2_Å": 1.43, "bonded": "O to 1 Al and 1 Ir; C to 1 Ir"}, "top": {"eV_against_the_top_on_the_structures_mesh": 0.0, "parting_O1–C2_Å": 1.77, "bonded": "O to 1 Al and 1 Ir; C to 1 Ir"}, "after": {"eV_against_the_top_on_the_structures_mesh": -1.55, "parting_O1–C2_Å": 3.4, "bonded": "O to 2 Al and 1 Ir; C to 1 Ir"}}, "at_the_top": {"bonds_to_the_slab_Å": {"O1–Al(s)": [1.8], "O1–Ir(s)": [2.18], "C2–Ir(s)": [2.0]}, "own_bonds_Å": {"O1–C2": 1.77, "C2–O3": 1.17}, "bader_charge_e": -1.2, "bader_charges_e": {"O1": -1.13, "C2": 1.04, "O3": -1.11}, "work_function_eV": {"clean": 5.22, "with_it": 5.7}, "d_band_centre_of_the_bonded_atoms_when_clean_eV": -1.69, "largest_move_of_a_slab_atom_Å": 0.21, "wavenumbers_cm-1": "332i 72 156 312 349 433 506 615 1876", "structure_Å": "O1 0.00 0.00 1.33; C2 0.25 1.72 1.70; O3 0.35 1.92 2.84; Al(s) 1.27 -0.15 0.07; Ir(s) -1.52 0.12 -0.22; Ir(s) 0.13 2.48 -0.15"}}, "notes": ["In RPBE the reactant lies above the free molecule at this structure, so that method's rates here mean little.", "No barrier was sought between the gas and its adsorbed state."], "run_times": ["a search for a fragment's poses with the learned potential PET-MAD (67 atoms): 532 s on 16 vCPUs (Intel Xeon).", "a search for a step's saddles with the learned potential PET-MAD (67 atoms): 409 s on 16 vCPUs (AMD EPYC).", "rev-vdW-DF2 search for a saddle and its ends in our DFT code, with the learned potential PET-MAD choosing the steps (67 atoms): 264 s on 16 vCPUs (AMD EPYC).", "rev-vdW-DF2 relaxation of a slab in our DFT code (64 atoms): 18 s on 16 vCPUs (AMD EPYC).", "rev-vdW-DF2 single point on a slab in our DFT code, with a search for lower electronic states, 3 runs (64 to 67 atoms): 18 to 452 s each on 16 vCPUs (AMD EPYC, Intel Xeon).", "r²SCAN+rVV10 single point on a slab in our DFT code, with a search for lower electronic states, 2 runs (64 to 67 atoms): 67 to 134 s each on 16 vCPUs (AMD EPYC, Intel Xeon).", "optB88-vdW single point on a slab in our DFT code, with a search for lower electronic states, 2 runs (64 to 67 atoms): 24 to 111 s each on 16 vCPUs (AMD EPYC, Intel Xeon).", "RPBE single point on a slab in our DFT code, with a search for lower electronic states, 2 runs (64 to 67 atoms): 18 to 39 s each on 16 vCPUs (AMD EPYC).", "searches for saddles and their ends with a learned potential, and not DFT (67 atoms): 17 s on one shared H100.", "rev-vdW-DF2 force constants of an adsorbate by finite differences in our DFT code (67 atoms): 139 s on 16 vCPUs (AMD EPYC)."]}